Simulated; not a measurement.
{"formula": "LaCu4Zn8", "space_group": "I4/mmm", "property": "optical response and colour of a metal", "method": {"name": "r²SCAN", "program": "dft", "known_error": "In our tests on 21 metals, its reflectance near 633 nm missed the measured one by 4 percentage points in the median, but by 19 to 28 in copper, TiN and AuAl₂, and in an earlier test by 38 in VN."}, "notes": ["The spectrum is that of independent particles, without local fields or spin–orbit coupling. The free electrons' damping isn't calculated, but taken as 0.1 eV. The transitions between bands are smeared by 0.1 eV, and their lifetimes, which would smooth peaks and dips, are left out.", "A reflectance is a flat surface's at normal incidence, and the colour is that of its mirror reflection in daylight. They and ε are means over polarisations. The film is free-standing and has that mean ε, and the sunlight is AM1.5G. The sphere is far smaller than the wavelength, and a value for a range is a mean over photon energy.", "r²SCAN puts the filled d bands of Cu too high, so any transitions from them begin too low, in a true metal by some tenths of an eV. r²SCAN misplaces the f levels of La, so the transitions from or to them are unreliable.", "The lowest plasmon is taken as the first energy at which ε₁ rises through zero with an ε₂ under 2, or under 5 if that zero is sharp. The strongest peak of energy loss can lie far higher. Over 8 eV ε₁ often grazes zero, so the plasmon can be many eV wide, and another zero could have counted. Its energy hasn't been tested against measurement."], "values": {"unscreened_plasma_energy_of_free_electrons_eV": 4.71, "least_unscreened_plasma_energy_over_polarisations_eV": 4.55, "polarisation_of_plasmon_and_onset": "none, as they are those of the mean ε", "lowest_plasmon_eV": 12.67, "interband_onset_eV": null, "reflectance_percent": {"450 nm": 64, "550 nm": 66, "633 nm": 65, "650 nm": 65}, "permittivity_at_633_nm": {"ε1": -9.7, "ε2": 23}, "interband_ε2": {"0.5 eV": 142, "0.75 eV": 72, "1 eV": 39, "1.25 eV": 30, "1.5 eV": 23, "2 eV": 22, "3 eV": 9.6, "5 eV": 6.3}, "plasmonic_quality_−ε1/ε2_at_633_nm": 0.43, "colour_CIELAB": {"L*": 85, "a*": -2, "b*": 2, "C*": 2}, "sunlight_absorbed_by_an_opaque_piece_percent": 30, "daylight_through_a_10_nm_film_percent": 20, "width_of_hyperbolic_range_eV": 0.0, "absorption_of_a_small_sphere_in_water_um2_per_um3": {"400 to 700 nm": 16, "700 to 1350 nm": 4.1}, "mean_interband_ε2_from_800_to_2500_nm": 54}, "structure": {"cell": {"a": 8.899, "c": 4.86}, "sites": [["La", "2a", 0, 0, 0], ["Cu", "8f", 0.25, 0.25, 0.25], ["Zn", "8i", 0.353, 0, 0], ["Zn", "8j", 0.2711, 0.5, 0]], "relaxed_in": "r²SCAN", "starting_structure": "a calculated one from the Alexandria database"}, "ground_state": {"method": "r²SCAN", "program": "dft", "energy_above_hull_meV_per_atom": 47, "magnetic_order": "none"}, "notes_on_the_results": {"notes": ["The free electrons' plasma energy is 4.71 eV (4.8 across c and 4.5 along c). With the transitions between bands, the lowest plasmon lies at 12.67 eV, where the mean ε₁ rises through zero and ε₂, with the free electrons' part, is 0.93.", "The mean ε₂ of the transitions between bands is already over 1 at 0.3 eV, the lowest energy that is looked at, so no onset is given. A clear window, in which it stays under 1 just above the plasmon, is looked for only where the plasmon lies under 5 eV.", "At 633 nm, depending on the polarisation, it reflects 64% across c and 67% along c, a contrast of 3 points.", "The absorption of a small sphere of it in water has no strong, clear peak between 0.5 and 5 eV, but rises to 81 μm² per μm³ by 5 eV. The sphere's plasmon needs ε₁ near −3.5 and a small ε₂."]}, "run_times": {"this_property": ["r²SCAN single point with independent-particle optics (13 atoms, 320 k-points, 80-point k-mesh for the optics, 164 bands, k·p interpolation between the k-points): 1.7 min on 4 vCPUs (AMD EPYC)."]}}